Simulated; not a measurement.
{"property": "migration barrier of a dopant or an impurity", "host": "HfO2", "host_structure": "polar orthorhombic", "guest": "H", "defect": "interstitial H", "charge": 1, "unpaired_electrons": 0, "choice_of_charge": "A rough first look in r²SCAN tried the charges +1 and −1. This one was taken as the lowest of those over part of the gap. It needn't be the stable one at a given Fermi level.", "definition": "The highest point of the lowest path that was found on which the guest can travel without end in at least one direction, counted from the defect's lowest form (a form is a relaxed local minimum), at a fixed charge and spin. As for diffusion in equilibrium, the path needn't pass through that form, though a guest that starts there has to get out of it first. The guest may take a host atom's site while that atom stays beside it (within 3.3 Å for the lowest form, unless the path has a lower one, and about 4.7 Å on the way, or 0.3 Å more in the larger cell). It leaves out the energy to form the defect, and any trapping at others.", "method": "Plane-wave PAW DFT in our DFT code, on the host's r²SCAN lattice, with the supercell fixed and all atoms free. Forms were relaxed from many starts and joined by climbing-image elastic bands, in r²SCAN at 420 eV, in 96 sites with one mean-value k-point. The search then went on from its low forms and hops in 288 sites with the Γ point. In all it took 96 relaxations and 65 bands in r²SCAN. r²SCAN's barrier is from single points on the deciding structures, at 520 eV with one mean-value k-point. HSE06's adds to each of those the change from r²SCAN to HSE06 in the 96-site cell, where both relaxed the forms and the bands. HSE06 had no search of its own. The barrier has no spin polarisation. Single points at 420 eV, with the searches' k-points, then tested the lowest form and the highest saddle against r²SCAN's triplet and, if that lay under 2.5 eV above, against a start with opposite spins. Warnings about magnetism can come from those. A charged cell has a uniform background, and no correction, which would nearly cancel in a barrier. There is no zero-point, thermal, spin–orbit or added dispersion term.", "known_errors": "Against measured barriers of interstitials, r²SCAN missed 13 in covalent semiconductors, mostly silicon, by 0.11 eV on average (at worst 0.75 too low); 5 of H, Li and He in TiO₂, SnO₂ and In₂O₃ by 0.42 eV on average (at worst 1.15 too low); and 10 loosely measured ones, most in nitrides, by 0.43 eV on average (at worst 1.15 too low). HSE06 did about as well. None was of a halogen or in HfO₂, ZrO₂ or Al₂O₃, and a measured barrier can include trapping or be along a harder direction. The search can miss a lower form or path. A second one, with other random starts and twice the effort, moved 3 of 97 barriers by over 0.1 eV. VASP, on the same structures, came within 0.02 eV of 18 r²SCAN barriers of closed-shell defects in hosts with a gap, on average, and 0.11 at worst.", "migration_barrier_eV": {"r2SCAN": 0.82, "HSE06": 0.83}, "r2SCAN_barrier_is_for_travel": "along [0 0 1]", "directions": {"about": "These are r²SCAN's as relaxed, and those by extent count from form A. Directions and planes are in the conventional cell, and stand for their equivalents, which together may span more dimensions than one path does. All but the lowest had a lighter search, and so are upper bounds.", "r2SCAN_barriers_by_extent_of_travel_eV": {"along [0 0 1]": 0.82, "within the (0 1 0) plane": 0.88, "in all three dimensions": 1.48}}, "path": {"about": "Structures and energies here are r²SCAN's as relaxed, before the final single points, and energies count from form A. A letter stands for all of a form's copies by symmetry, and a hop may be taken either way. Up to five of the lowest forms are listed, with those on the path. Other atoms than those named may lie well off their sites.", "forms": {"A": {"r2SCAN_energy_eV": 0.0, "is": "H between the sites. Nearest to the guest are 1 O at 0.97 Å."}, "B": {"r2SCAN_energy_eV": 0.19, "is": "H between the sites. Nearest to the guest are 1 O at 0.98 Å and 1 O at 1.75 Å."}, "C": {"r2SCAN_energy_eV": 0.94, "is": "H between the sites. Nearest to the guest are 1 O at 1.00 Å and 1 O at 1.89 Å."}, "D": {"r2SCAN_energy_eV": 1.29, "is": "H between the sites. Nearest to the guest are 1 O at 1.02 Å and 1 O at 1.65 Å."}}, "hops": [{"hop": 1, "between": ["B", "A"], "largest_moves": "H by 2.6 Å", "r2SCAN_energies_along_it_eV": [0.19, 0.37, 0.82, 0.77, 0.56, 0.16, 0.0], "is_the_highest": true}, {"hop": 2, "between": ["B", "A"], "largest_moves": "H by 1.3 Å", "r2SCAN_energies_along_it_eV": [0.19, 0.43, 0.26, 0.08, 0.0]}], "a_sequence_of_hops_that_repeats": [1, 2], "at_the_highest_saddle": "Nearest to the guest are 2 O at 1.16 to 1.28 Å."}, "r2SCAN_as_relaxed_by_sites_in_the_supercell_eV": {"96": 0.82, "288": 0.82, "96, for the larger cell's form and saddle": 0.82}, "structures": {"about": "The cells are the host's r²SCAN ones. The atoms are those within 4.5 Å of the guest, in Å from it, as r²SCAN relaxed them. The saddle needn't lie beside the lowest form.", "space_group": "Pca2_1 (29)", "conventional_cell_ang": [[5.246, 0.0, 0.0], [0.0, 5.03, 0.0], [0.0, 0.0, 5.059]], "supercell_ang": [[10.493, 0.0, 10.118], [10.493, 0.0, -10.118], [0.0, 15.091, -10.118]], "lowest_form": ["H 0.00 0.00 0.00", "O 0.73 0.55 -0.32", "O -1.06 -1.34 -0.96", "O -1.79 1.30 -0.38", "Hf 0.29 -0.47 -2.35", "O -1.27 -1.36 1.55", "Hf -0.10 2.43 0.34", "O 1.54 -1.73 -0.98", "O -0.57 1.30 2.11", "O 1.34 -1.77 1.55", "Hf 2.65 -0.46 0.33", "Hf -2.71 -0.40 0.31", "Hf -0.04 -2.77 0.30", "Hf 0.30 -0.40 2.85", "O 2.06 0.58 2.13", "O -0.58 1.27 -2.93", "O 2.03 0.56 -2.91", "O 3.38 1.27 -0.41", "O 1.48 3.21 -0.95", "O 1.33 3.28 1.59", "O -3.21 0.59 2.13", "Hf -2.34 2.27 -2.23", "O -1.14 3.69 -0.97", "O -1.27 -1.39 -3.51", "O -1.80 -3.73 -0.41", "O 1.35 -1.81 -3.53", "O -1.29 3.67 1.57", "O -3.71 -1.77 -0.97", "Hf -2.33 -2.76 -2.23", "Hf 2.91 2.28 -2.24", "Hf -2.34 2.27 2.84", "O -0.57 -3.74 2.11", "O -3.19 0.57 -2.93", "O -1.10 -1.39 4.09", "O -4.43 0.59 -0.41"], "highest_saddle": ["H 0.00 0.00 0.00", "O 0.43 0.17 -1.07", "O -0.70 0.16 1.06", "Hf -1.42 1.32 -0.72", "Hf 1.44 -1.61 -0.66", "O 1.89 -0.51 1.19", "Hf 1.04 1.22 1.88", "O -0.03 -2.47 0.61", "O -2.16 -0.45 -1.39", "O -0.08 2.57 0.59", "Hf -1.63 -1.52 1.87", "O -0.19 -2.44 -1.93", "O -0.25 2.53 -1.95", "O 3.09 -0.51 -1.37", "O 2.58 2.18 0.61", "O -2.69 2.19 0.61", "O -3.35 -0.48 1.15", "Hf 1.02 1.24 -3.23", "O 0.47 0.20 3.66", "O 2.36 2.16 -1.91", "Hf 1.33 3.55 -0.65", "Hf -1.62 -1.48 -3.19", "O -0.74 0.23 -3.84", "O 2.60 -2.87 0.60", "O -2.66 -2.85 0.60", "O -0.24 -2.47 3.14", "O -0.23 2.56 3.12", "Hf -1.27 -3.83 -0.66", "O -2.90 2.22 -1.93", "Hf 3.97 1.19 -0.65", "Hf -3.90 -1.47 -0.66", "O 2.44 -2.91 -1.94", "O -2.15 -0.48 3.66", "O 1.85 -0.50 -3.85", "Hf -1.62 3.56 1.88", "Hf 3.64 -1.48 1.88", "Hf 1.00 -3.85 1.89", "O -2.84 -2.83 -1.92"]}, "warnings_in_any_run_including_those_set_aside": {"cutoff_below_recommended": "The cutoff of 420 eV is below the recommended 500 eV.", "neb_end_point": "The last end point is at least 0.177 eV higher than another geometry on the same side of the energy maximum, so the barrier from this end point is underestimated.", "lost_moment": "An atom or the cell lost its initial magnetic moment."}, "run_times": ["a first look at one charge, with several r²SCAN relaxations side by side, in our DFT code (97 atoms): 355 s on 16 vCPUs (AMD EPYC).", "a stretch of the search, which is many r²SCAN relaxations and elastic bands, in our DFT code, 4 runs (97 to 289 atoms): 1,474 to 6,833 s each on 16 vCPUs (AMD EPYC).", "r²SCAN single point, in our DFT code, 2 runs (97 atoms): 37 to 40 s each on 16 vCPUs (AMD EPYC).", "r²SCAN single point, at the higher cutoff and on the finer mesh, in our DFT code, 5 runs (289 atoms): 187 to 234 s each on 16 vCPUs (AMD EPYC).", "relaxations in r²SCAN and then in HSE06, in our DFT code, 2 runs (97 atoms): 126 to 137 s each on 16 vCPUs (AMD EPYC).", "elastic bands in r²SCAN and then in HSE06, with their ends' relaxations, in our DFT code, 3 runs (97 atoms): 626 to 744 s each on 16 vCPUs (AMD EPYC).", "HSE06 single point, in our DFT code (97 atoms): 84 s on 16 vCPUs (AMD EPYC).", "r²SCAN single points that test a closed shell against spin-polarised states, in our DFT code, 3 runs (97 to 289 atoms): 89 to 413 s each on 16 vCPUs (AMD EPYC)."]}